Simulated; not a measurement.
{"formula": "(PCl4)(ICl2)", "space_group": "P-42_1m", "property": "orbital make-up of the electronic states", "method": {"name": "r²SCAN+rVV10, with Löwdin's projections of the states", "program": "our DFT code", "known_error": "In our tests on 61 crystals, our DFT code and VASP agreed within 0.05 eV on a centre and 1 point on a share nine times in ten, but another choice of orbitals often changes a share by 10 to 60% of itself, and typically moves a centre by 0.1 eV, or by 0.3 for an early metal's d and 0.7 for a metal's p."}, "notes": ["Our DFT code projects the states on free atoms' orbitals, made orthogonal by Löwdin's method, and our own script averages over energy, so counts and shares are approximate.", "A shell's centre is the mean energy of the middle 80% of its filled states, over all its element's atoms, and its marks are the means around their 10% and 90% points. Its count includes its share of the bonds, so a formally empty shell has one too.", "Energies are from the valence-band top, and states are counted down to −17 eV. A shell may have gaps between its marks, so its centre is a mean and needn't be a level. Weight in a distant band can pull a mark far out, and the centre too.", "The shares of the highest filled and the lowest empty state are means over any states that are degenerate with them. Those within 0.3 eV can differ, since a flatter band nearby can outweigh that state.", "These states are calculated without spin–orbit coupling, which would split I 5p.", "The remaining notes are on the crystal's structure and ground state.", "In a crystal of molecules, the gap in r²SCAN+rVV10 was typically 35 to 45% narrower than by G₀W₀ in our tests.", "With spin–orbit coupling a gap in r²SCAN+rVV10 is usually too narrow, so it needn't be nearer the real one than the gap without."], "caution": "Some of these results are doubtful; see the notes after them.", "values": {"filled_shells": {"P 3p": {"electrons_per_atom": 1.6, "centre_eV": -7.41, "lower_mark_eV": -7.6, "upper_mark_eV": -5.9}, "I 5p": {"electrons_per_atom": 4.8, "centre_eV": -1.18, "lower_mark_eV": -4.4, "upper_mark_eV": 0.0}, "Cl 3p": {"electrons_per_atom": 5.2, "centre_eV": -3.56, "lower_mark_eV": -7.1, "upper_mark_eV": -1.3}}, "shares_within_0.3_eV_of_the_valence_band_top_percent": {"I 5p": 66, "Cl 3p": 33, "the rest": 1}, "shares_within_0.3_eV_of_the_conduction_band_bottom_percent": {"Cl 3p": 55, "I 5p": 1, "P 3p": 1, "the rest": 43}, "shares_of_the_highest_filled_state_percent": {"I 5p": 67, "Cl 3p": 32, "the rest": 1}, "shares_of_the_lowest_empty_state_percent": {"Cl 3p": 57, "the rest": 43}}, "structure": {"cell": {"a": 9.27, "c": 5.591}, "sites": [["P", "2a", 0, 0, 0], ["I", "2c", 0, 0.5, 0.3345], ["Cl", "4e", 0.1957, 0.6957, 0.3369], ["Cl", "8f", 0.0859, 0.8551, 0.7894]], "relaxed_in": "r²SCAN+rVV10", "starting_structure": "a calculated one from the Materials Project"}, "ground_state": {"method": "r²SCAN+rVV10", "program": "our DFT code", "energy_above_hull_meV_per_atom": 0, "magnetic_order": "none"}, "notes_on_the_results": {"notes": ["The rest of the states lies in shells that aren't named, such as most elements' outer s, or in no orbital, as between the atoms. At the conduction-band bottom it is so large that the named shells are a poor description."]}, "run_times": {"this_property": ["Our DFT code, r²SCAN+rVV10 single point with density of states (16 atoms, 45 k-points, 360-point k-mesh for the density of states): 34 s on 16 vCPUs (AMD EPYC)."]}}